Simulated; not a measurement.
{"formula": "MgAl2TeSe3", "space_group": "P1", "property": "spin–orbit splittings at the band edges", "method": {"name": "r²SCAN with spin–orbit coupling", "program": "dft", "known_error": "In our tests on 11 semiconductors with no atom heavier than tellurium, r²SCAN's split-off energies were typically 5% under the measured ones (in Carrier and Wei, arXiv:cond-mat/0403409), while its gaps are usually too narrow, and its spin splittings have had only one test against measurement (Sakano et al., arXiv:1205.3005)."}, "notes": ["The bands, and so the gap, were made self-consistent with spin–orbit coupling, with no atom moved.", "Coordinates of k are in the reciprocal axes of the conventional cell.", "The remaining notes are on the crystal's structure and ground state.", "The gap in r²SCAN+rVV10 is typically 20 to 30% too narrow, by our tests."], "values": {"r²SCAN_gap_without_the_coupling_eV": 2.81, "r²SCAN_gap_with_the_coupling_eV": 2.78, "valence_top_at": "near k = (0.47, −0.48, 0)", "conduction_bottom_at": "Γ", "valence_spin_splitting_meV": 7, "valence_spin_splitting_coefficient_α_eV_Å": 0.13, "conduction_spin_splitting_meV": 0, "conduction_spin_splitting_coefficient_α_eV_Å": 0.08}, "structure": {"cell": {"a": 5.813, "b": 5.918, "c": 6.777, "alpha": 114.17, "beta": 114.57, "gamma": 91.13}, "sites": [["Mg", "1a", 0, 0, 0], ["Al", "1a", 0.2155, 0.739, 0.4786], ["Al", "1a", 0.4734, 0.5148, 0.9916], ["Te", "1a", 0.5923, 0.1392, 0.7078], ["Se", "1a", 0.1052, 0.6082, 0.7261], ["Se", "1a", 0.372, 0.4054, 0.2553], ["Se", "1a", 0.8476, 0.8663, 0.2523]], "relaxed_in": "r²SCAN+rVV10", "starting_structure": "a calculated one from the Open Quantum Materials Database"}, "ground_state": {"method": "r²SCAN+rVV10", "program": "dft", "energy_above_hull_meV_per_atom": 11, "magnetic_order": "none"}, "notes_on_the_results": {"notes": ["Without the coupling, neither edge is a threefold level that lies clear of the other bands, so no split-off energy is given.", "Spins at the valence edge: the band's two branches lie 7.1 meV apart. The edge lies 0.041 Å⁻¹ from the zone-boundary point k = (0.5, −0.5, 0), where time reversal makes them meet, and 1.7 meV higher than the band there. Near that point they part by 2αk, with a linear coefficient α of 0.13 eV Å roughly along [3 2 1], 0.09 roughly along [0 1 1], and next to nothing at right angles to both. The spins point towards the point or away from it, in a radial pattern, one way where k lies roughly along [3 −3 −1] and the other way where it lies across that. Their component along any one axis makes up at most 70% of their squared length, with each direction of k weighted by its splitting squared. Rashba's pattern makes up 14% of the spins' squared length, with the same weights.", "Spins at the conduction edge: the band's two branches lie within 1 meV of each other. Near Γ they part by 2αk, with a linear coefficient α of 0.08 eV Å roughly along [1 1 0], 0.06 roughly along [1 −1 0], and next to nothing at right angles to both. The spins circle round the point at right angles to k, in Rashba's pattern. Their component along any one axis makes up at most 67% of their squared length, with each direction of k weighted by its splitting squared. Rashba's pattern makes up 95% of the spins' squared length, with the same weights."]}, "run_times": {"this_property": ["r²SCAN single point (7 atoms, 4×4×4 k-mesh): 10 s on 4 vCPUs (AMD EPYC).", "r²SCAN single point (7 atoms, 252 k-points): 14 s on 16 vCPUs (AMD EPYC).", "r²SCAN single point with band energies (7 atoms, 4×4×4 k-mesh, bands at 197 k-points): 14 s on 16 vCPUs (AMD EPYC).", "r²SCAN single point with band energies (7 atoms, 4×4×4 k-mesh, bands at 44 k-points): 14 s on 4 vCPUs (AMD EPYC).", "r²SCAN+SOC single point with band energies (7 atoms, 4×4×4 k-mesh, with a search for the band edges over many further k-points): 36 s on 16 vCPUs (AMD EPYC).", "Together these used 19 vCPU-minutes."]}}